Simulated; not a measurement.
{"material": "amorphous SiO₂/largely crystalline HfO₂ with an oxide layer of 50% Be and 50% Nb", "family": "dipole layers between amorphous silica and largely crystalline hafnia", "design": {"dopant": "Nb", "codopant": "Be", "share": 50}, "added_cations_1e14_per_cm2": {"Be": 3.63, "Nb": 3.63}, "method": "Learned potentials made this structure. NEP89 quenched the two films, and PET-MAD relaxed them, and then, with every mass set to 25 u, melted the middle of the stack at 5000 K, held it at 3200 K for 4.5 ps, cooled it to 1400 K in 9 ps and then to 100 K, and relaxed it. r²SCAN at 500 eV (PAW, Γ point, dipole correction) then relaxed it for up to 12 steps, towards 0.12 eV/Å. Atoms tagged 0 stayed where the potentials put them, and those tagged 2 moved as one body. The undoped stacks' and crystalline oxides' values were calculated beforehand in the DFT code, with the same PAW files. A threshold shift is the vacuum step of a blank, which is the same stack with a layer of HfO₂, less this stack's.", "check_against_measurements": "This method missed its check: for six elements, differences between mean shifts were 0.32 V off, where 0.25 was allowed and predicting no change gives 0.44. That supports a large change's direction, and not its size. The other quantities are unchecked. No measured shift was compared for Be. No measured shift was compared for Nb.", "limits": "There is no silicon channel, gate metal or fixed charge, and the layer was put at the interface by hand. The potentials have no explicit long-range electrostatics. PET-MAD's energies favour large dipoles more than r²SCAN's do, so it probably exaggerates differences between layers. The slab's free faces can set its gap. The melt's height is fixed by an assumed volume for each oxide, which the added thickness mostly repeats.", "note": "This is one small glass. Its step scatters from glass to glass by 0.6 to 1.2 V, depending on the layer, so only the mean of many is a prediction. A state's shares are as the DFT code divides it among the atoms, and another division would give other shares.", "zero_of_the_shifts": "The blank only adds HfO₂ to HfO₂, which should shift nothing, yet its vacuum step lies 0.26 ± 0.05 V from that of the stack with no layer, for an unknown cause. So the zero of these shifts is unsure by about that much, and those from the blank were mostly more negative than the measured ones. This layer's mean shift is negative from the blank and positive from the stack with no layer, so the calculation doesn't show which way it moves a threshold.", "threshold_shift_of_all_cells_V": {"mean": -0.103, "standard_error": 0.074, "cells": 126, "mean_from_the_stack_with_no_layer": 0.166}, "r2SCAN": {"vacuum_step_hafnia_less_silica_eV": -1.83, "slab_gap_eV": 3.514, "highest_filled_state_shares": {"O": 0.95, "Si": 0.03, "Hf": 0.01, "Be": 0.0, "Nb": 0.01}, "lowest_empty_state_shares": {"O": 0.33, "Si": 0.0, "Hf": 0.12, "Be": 0.0, "Nb": 0.55}, "threshold_shift_V": 0.803, "largest_force_left_eV_per_angstrom": 0.053, "dopants": {"Be": {"effective_coordination_number": 3.16, "oxygen_bond_angstrom": 1.569, "share_of_its_oxygens_on_Si": 0.42, "share_of_its_oxygens_on_Hf": 0.67}, "Nb": {"effective_coordination_number": 4.53, "oxygen_bond_angstrom": 1.914, "share_of_its_oxygens_on_Si": 0.28, "share_of_its_oxygens_on_Hf": 0.61}}, "Si_O_Si_bridges": 43, "oxygens_on_one_Si": 10, "O_O_bonds": 0}, "structure_from_the_learned_potentials": {"cell_angstrom": [10.5, 10.5, 29.0], "elements": "O Si O Si O O O O O O Si O Si O O O O Si O Si O O O Si O O Si O O O O Si Si Si O O Si O Si O O O O O O O Si Si Si O Si O Si Si O Si O O O O Si O Si Si O O O O O O Si O O Hf O O O O O O O Hf O O Hf O O Hf Hf Hf Hf O O O O O Hf O O O O O Hf O Hf Hf Hf O Hf O Hf Hf O O O Hf O Hf Hf O O O O Hf O O O O O O Hf O O Hf O O Hf O O Hf Hf O O O O O Be O O Be Nb O Nb Nb O O O Be Be O O O O Nb O O", "tags": "1000110001011011010110111001100111110001110011100010011110000100000001001121121222111222111222112121122121211221121121122122122221122211211222111111111111111111111111", "positions_angstrom": [[1.111, 3.267, 10.519], [8.499, 0.38, 6.608], [6.005, 5.307, 8.2], [9.253, 5.872, 7.142], [5.01, 0.327, 13.009], [6.914, 5.162, 11.638], [2.183, 1.842, 8.388], [8.112, 10.235, 8.051], [0.698, 2.908, 6.468], [6.903, 8.755, 9.31], [9.8, 2.844, 7.315], [8.316, 7.151, 10.835], [0.978, 1.956, 9.529], [5.594, 0.103, 7.581], [10.416, 2.927, 12.863], [8.667, 1.214, 10.862], [1.512, 9.627, 8.057], [8.854, 9.708, 13.519], [10.091, 1.973, 8.651], [8.394, 8.024, 9.489], [4.882, 4.095, 10.423], [7.318, 10.379, 5.596], [7.232, 3.299, 9.602], [5.747, 4.037, 11.887], [6.319, 0.836, 9.968], [7.854, 5.862, 6.31], [1.434, 7.113, 6.293], [6.047, 0.695, 17.591], [2.892, 8.436, 10.026], [1.994, 0.681, 6.028], [9.397, 4.352, 7.681], [5.707, 9.346, 13.02], [9.773, 10.476, 10.779], [2.199, 6.184, 13.486], [1.498, 4.931, 12.712], [7.344, 9.204, 13.049], [5.011, 2.874, 6.393], [5.503, 6.865, 6.092], [4.252, 7.87, 6.1], [2.629, 0.315, 17.661], [9.317, 4.245, 15.538], [0.726, 0.648, 10.455], [9.069, 6.907, 8.406], [4.816, 9.271, 5.384], [9.492, 9.209, 9.809], [2.77, 7.086, 12.274], [8.363, 5.842, 11.738], [2.5, 8.381, 8.449], [2.096, 2.129, 6.784], [8.59, 2.023, 6.585], [3.342, 8.444, 11.602], [5.71, 4.23, 5.811], [5.738, 3.947, 9.076], [0.465, 4.06, 11.803], [9.663, 4.917, 11.339], [7.259, 2.01, 10.604], [3.356, 5.93, 14.653], [1.685, 7.072, 7.913], [0.053, 6.23, 6.175], [9.991, 10.393, 6.301], [1.025, 9.971, 6.527], [4.816, 4.298, 13.119], [6.66, 10.376, 8.763], [6.28, 5.552, 6.599], [3.852, 8.416, 7.567], [5.303, 1.534, 5.511], [3.381, 3.003, 6.358], [5.571, 2.79, 7.937], [1.128, 8.597, 5.698], [2.307, 3.304, 16.878], [5.718, 0.02, 5.958], [2.946, 6.941, 5.607], [1.148, 5.505, 19.93], [6.44, 1.117, 19.461], [6.359, 9.127, 21.796], [6.838, 8.825, 17.949], [7.78, 3.79, 13.763], [6.356, 3.88, 21.797], [1.173, 6.996, 14.497], [8.109, 3.554, 23.608], [8.109, 8.805, 23.609], [4.607, 4.994, 22.091], [6.492, 2.558, 11.909], [0.208, 2.077, 18.283], [9.84, 0.611, 19.326], [9.858, 9.128, 21.792], [1.115, 1.112, 23.556], [8.107, 10.243, 22.083], [2.989, 6.186, 19.328], [1.537, 1.634, 16.625], [2.82, 7.395, 16.231], [9.861, 1.153, 21.601], [4.609, 1.112, 23.555], [2.855, 3.881, 21.798], [7.518, 9.766, 15.711], [3.24, 5.697, 17.371], [4.609, 10.242, 22.083], [1.977, 7.804, 18.153], [1.106, 3.552, 23.616], [7.965, 10.234, 19.998], [7.139, 4.092, 17.328], [6.358, 6.404, 21.606], [2.857, 7.658, 23.187], [8.56, 6.86, 16.113], [2.857, 2.405, 23.183], [5.774, 2.552, 16.684], [9.858, 2.407, 23.184], [4.62, 3.905, 15.832], [5.58, 9.669, 16.348], [1.104, 8.805, 23.61], [1.108, 4.992, 22.09], [9.114, 3.073, 17.313], [4.867, 10.172, 19.867], [2.86, 1.158, 21.595], [2.194, 9.133, 15.147], [2.811, 9.501, 19.031], [4.604, 3.552, 23.611], [8.627, 8.616, 17.038], [6.044, 8.16, 19.667], [9.861, 3.877, 21.797], [8.101, 1.115, 23.553], [6.267, 6.516, 18.689], [1.114, 6.364, 23.559], [1.107, 10.244, 22.082], [8.178, 5.023, 20.014], [2.862, 6.408, 21.603], [2.856, 9.132, 21.801], [9.858, 6.404, 21.606], [8.11, 6.364, 23.561], [1.112, 10.161, 19.941], [6.378, 4.653, 19.127], [6.356, 1.154, 21.597], [4.609, 8.802, 23.609], [6.359, 7.656, 23.188], [5.472, 2.802, 18.764], [6.152, 5.8, 14.899], [9.858, 7.66, 23.185], [4.497, 5.012, 19.965], [4.091, 7.831, 19.713], [6.356, 2.407, 23.181], [8.11, 4.994, 22.088], [4.608, 6.361, 23.565], [2.21, 1.315, 14.616], [2.715, 9.668, 12.495], [9.838, 9.812, 12.254], [8.578, 0.795, 13.976], [0.785, 8.507, 14.571], [8.221, 2.064, 18.935], [7.628, 2.067, 15.928], [4.785, 4.951, 14.526], [3.392, 0.029, 14.131], [4.978, 8.497, 11.818], [9.167, 2.735, 14.226], [9.813, 5.939, 19.422], [9.795, 8.991, 14.655], [9.775, 10.085, 17.658], [10.165, 1.994, 15.815], [3.34, 4.334, 16.588], [7.896, 0.684, 15.364], [9.877, 4.82, 18.011], [4.672, 0.828, 15.576], [9.336, 7.548, 18.757], [8.612, 6.34, 13.282], [7.937, 5.611, 14.889], [5.028, 8.874, 14.476], [4.204, 8.474, 17.076]]}, "structure_after_r2SCAN": {"cell_angstrom": [10.5, 10.5, 29.0], "elements": "O Si O Si O O O O O O Si O Si O O O O Si O Si O O O Si O O Si O O O O Si Si Si O O Si O Si O O O O O O O Si Si Si O Si O Si Si O Si O O O O Si O Si Si O O O O O O Si O O Hf O O O O O O O Hf O O Hf O O Hf Hf Hf Hf O O O O O Hf O O O O O Hf O Hf Hf Hf O Hf O Hf Hf O O O Hf O Hf Hf O O O O Hf O O O O O O Hf O O Hf O O Hf O O Hf Hf O O O O O Be O O Be Nb O Nb Nb O O O Be Be O O O O Nb O O", "tags": "1000110001011011010110111001100111110001110011100010011110000100000001001121121222111222111222112121122121211221121121122122122221122211211222111111111111111111111111", "positions_angstrom": [[1.073, 3.211, 10.54], [8.499, 0.38, 6.608], [6.005, 5.307, 8.2], [9.253, 5.872, 7.142], [4.919, 0.176, 13.044], [6.849, 5.125, 11.633], [2.183, 1.842, 8.388], [8.112, 10.235, 8.051], [0.698, 2.908, 6.468], [6.9, 8.752, 9.319], [9.8, 2.844, 7.315], [8.311, 7.096, 10.83], [0.973, 1.923, 9.523], [5.594, 0.103, 7.581], [10.328, 2.8, 12.879], [8.645, 1.199, 10.848], [1.512, 9.627, 8.057], [8.772, 9.561, 13.448], [10.091, 1.973, 8.651], [8.379, 7.996, 9.492], [4.846, 4.07, 10.4], [7.318, 10.379, 5.596], [7.224, 3.293, 9.61], [5.687, 3.992, 11.866], [6.294, 0.822, 9.967], [7.854, 5.862, 6.31], [1.434, 7.113, 6.293], [5.898, 0.396, 17.564], [2.848, 8.369, 10.025], [1.994, 0.681, 6.028], [9.397, 4.352, 7.681], [5.62, 9.204, 12.998], [9.747, 10.454, 10.752], [2.139, 6.047, 13.469], [1.425, 4.792, 12.73], [7.259, 9.067, 12.984], [5.011, 2.874, 6.393], [5.503, 6.865, 6.092], [4.252, 7.87, 6.1], [2.394, 0.012, 17.671], [9.163, 4.006, 15.555], [0.707, 0.608, 10.438], [9.069, 6.907, 8.406], [4.816, 9.271, 5.384], [9.48, 9.177, 9.796], [2.696, 6.952, 12.255], [8.308, 5.78, 11.732], [2.5, 8.381, 8.449], [2.096, 2.129, 6.784], [8.59, 2.023, 6.585], [3.274, 8.313, 11.591], [5.71, 4.23, 5.811], [5.738, 3.947, 9.076], [0.38, 3.946, 11.823], [9.586, 4.814, 11.361], [7.232, 1.994, 10.596], [3.275, 5.78, 14.646], [1.685, 7.072, 7.913], [0.053, 6.23, 6.175], [9.991, 10.393, 6.301], [1.025, 9.971, 6.527], [4.74, 4.23, 13.09], [6.66, 10.376, 8.763], [6.28, 5.552, 6.599], [3.852, 8.416, 7.567], [5.303, 1.534, 5.511], [3.381, 3.003, 6.358], [5.571, 2.79, 7.937], [1.128, 8.597, 5.698], [2.265, 2.961, 16.924], [5.718, 0.02, 5.958], [2.946, 6.941, 5.607], [0.902, 5.175, 19.901], [6.225, 0.811, 19.424], [6.104, 8.747, 21.759], [6.601, 8.485, 17.886], [7.709, 3.653, 13.724], [6.101, 3.5, 21.76], [1.088, 6.843, 14.475], [7.854, 3.174, 23.571], [7.853, 8.426, 23.572], [4.351, 4.615, 22.054], [6.423, 2.511, 11.887], [-0.0, 1.792, 18.281], [9.626, 0.317, 19.308], [9.602, 8.748, 21.756], [0.86, 0.732, 23.519], [7.852, 9.863, 22.046], [2.753, 5.846, 19.297], [1.361, 1.364, 16.646], [2.597, 7.154, 16.242], [9.605, 0.774, 21.565], [4.354, 0.732, 23.518], [2.6, 3.501, 21.761], [7.381, 9.532, 15.71], [3.03, 5.422, 17.326], [4.354, 9.862, 22.047], [1.739, 7.507, 18.132], [0.851, 3.172, 23.579], [7.727, 9.888, 19.958], [6.945, 3.789, 17.342], [6.103, 6.024, 21.569], [2.602, 7.278, 23.151], [8.562, 6.644, 16.088], [2.602, 2.025, 23.146], [5.567, 2.265, 16.649], [9.603, 2.028, 23.147], [4.489, 3.693, 15.791], [5.411, 9.382, 16.316], [0.848, 8.425, 23.573], [0.852, 4.613, 22.054], [8.897, 2.791, 17.307], [4.633, 9.829, 19.821], [2.605, 0.778, 21.559], [2.09, 8.962, 15.128], [2.593, 9.187, 19.022], [4.348, 3.172, 23.575], [8.43, 8.35, 17.054], [5.792, 7.85, 19.606], [9.606, 3.497, 21.76], [7.846, 0.735, 23.516], [5.975, 6.194, 18.645], [0.859, 5.985, 23.523], [0.851, 9.864, 22.046], [7.938, 4.693, 19.988], [2.607, 6.028, 21.566], [2.601, 8.753, 21.764], [9.602, 6.024, 21.569], [7.854, 5.984, 23.524], [0.871, 9.822, 19.924], [6.138, 4.349, 19.1], [6.101, 0.775, 21.56], [4.354, 8.422, 23.572], [6.104, 7.276, 23.151], [5.253, 2.49, 18.729], [6.085, 5.612, 14.934], [9.603, 7.28, 23.148], [4.234, 4.654, 19.933], [3.848, 7.485, 19.702], [6.101, 2.027, 23.144], [7.854, 4.614, 22.051], [4.353, 5.982, 23.528], [2.046, 1.125, 14.615], [2.616, 9.521, 12.479], [9.776, 9.776, 12.217], [8.432, 0.617, 13.959], [0.694, 8.36, 14.524], [8.01, 1.746, 18.932], [7.437, 1.821, 15.895], [4.699, 4.795, 14.532], [3.24, -0.142, 14.126], [4.902, 8.367, 11.787], [9.05, 2.538, 14.209], [9.567, 5.643, 19.415], [9.717, 8.84, 14.558], [9.609, 9.791, 17.641], [10.004, 1.762, 15.804], [3.204, 4.066, 16.566], [7.741, 0.446, 15.336], [9.638, 4.543, 17.997], [4.486, 0.579, 15.602], [9.048, 7.263, 18.801], [8.532, 6.237, 13.292], [7.865, 5.421, 14.861], [4.948, 8.669, 14.43], [3.987, 8.237, 17.078]]}, "run_times": ["melt and quench of 2 cells with the learned potential PET-MAD, 64 runs (166 atoms): 3,505 to 8,430 s each on 4 vCPUs (AMD EPYC).", "r²SCAN relaxation, 128 runs (166 atoms): 115 to 928 s each on 16 vCPUs (AMD EPYC, Intel Xeon).", "HSE06 single point, 4 runs (166 atoms): 408 to 660 s each on 16 vCPUs (AMD EPYC, Intel Xeon)."]}